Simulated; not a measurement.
{"formula": "BaCa3F8", "space_group": "Pm-3m", "property": "effective masses", "method": {"name": "r²SCAN without spin–orbit coupling or phonons, as the bare bands' conductivity masses, averaged over each edge's carriers at 300 K", "program": "The DFT code and BoltzTraP2 26.3.1", "known_error": "In our tests against HSE06 with spin–orbit coupling, r²SCAN's mean masses were 8% off for the electrons of 12 semiconductors and 13% off for the holes of nine, which were mostly too light."}, "notes": ["The distance to the next band is the least at one k-point, among the states within 0.1 eV of the edge.", "The remaining notes are on the crystal's structure and ground state.", "The gap of a halide in r²SCAN is typically 25 to 35% too narrow, by our tests."], "values": {"electron_mass_mₑ": 0.61, "electron_density_of_states_mass_mₑ": 0.6, "effective_density_of_conduction_states_at_300_K_per_cm3": 1.2e+19, "conduction_bottom_at": "Γ", "distance_to_the_next_conduction_band_eV": 0.4, "hole_mass_mₑ": 2.6, "hole_density_of_states_mass_mₑ": 5.4, "effective_density_of_valence_states_at_300_K_per_cm3": 3.1e+20, "valence_top_at": "M", "distance_to_the_next_valence_band_eV": 0.32}, "structure": {"cell": {"a": 5.643}, "sites": [["Ba", "1a", 0, 0, 0], ["Ca", "3c", 0, 0.5, 0.5], ["F", "8g", 0.2632, 0.2632, 0.2632]], "relaxed_in": "r²SCAN", "starting_structure": "a calculated one from the Alexandria database"}, "ground_state": {"method": "r²SCAN", "program": "dft", "energy_above_hull_meV_per_atom": 57, "magnetic_order": "none"}, "run_times": {"this_property": ["r²SCAN single point with band energies, 2 runs (12 atoms, 54 k-points): 9 s (bands at 28 k-points) and 11 s (bands at 96 k-points) on 4 vCPUs (AMD EPYC).", "r²SCAN single point with band energies, 3 runs (12 atoms, 54 k-points): from 6 s (bands at 153 k-points) to 8 s (bands at 320 k-points) on 16 vCPUs (AMD EPYC), summing to 22 s.", "BoltzTraP2, band interpolation and Boltzmann transport (12 atoms, 9 bands, 237 irreducible k-points): 6 s on 4 vCPUs (AMD EPYC).", "Together these used 7.6 vCPU-minutes."]}}